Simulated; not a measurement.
{"formula": "TlMn3S6", "space_group": "P-3m1", "property": "optical response and colour of a metal", "method": {"name": "r²SCAN+rVV10", "program": "dft", "known_error": "In our tests on 21 metals, its reflectance near 633 nm missed the measured one by 4 percentage points in the median, but by 19 to 28 in copper, TiN and AuAl₂, and in an earlier test by 38 in VN."}, "notes": ["The spectrum is that of independent particles, without local fields or spin–orbit coupling. The free electrons' damping isn't calculated, but taken as 0.1 eV. The transitions between bands are smeared by 0.1 eV, and their lifetimes, which would smooth peaks and dips, are left out.", "A reflectance is a flat surface's at normal incidence, and the colour is that of its mirror reflection in daylight. They and ε are means over polarisations. The film is free-standing and has that mean ε, and the sunlight is AM1.5G. The sphere is far smaller than the wavelength, and a value for a range is a mean over photon energy.", "These are the figures of the magnetic order that is given, and can change much with that order. The plasma energy and colour can be far off if the moments are false. Local fields would change ε most for light polarised perpendicular to its layers.", "The lowest plasmon is taken as the first energy at which ε₁ rises through zero with an ε₂ under 2, or under 5 if that zero is sharp. The strongest peak of energy loss can lie far higher.", "The remaining notes are on the crystal's structure and ground state.", "Without a U, r²SCAN+rVV10 can turn an insulating sulfide or selenide with moments into a metal, as r²SCAN did GaV₄S₈ in our tests, though most such metals had no gap in HSE06 either.", "r²SCAN+rVV10 can give a metal moments that are too large, or that the real one lacks, and can choose the wrong order."], "caution": "The crystal's structure or ground state is in some doubt; see the notes after the results.", "values": {"unscreened_plasma_energy_of_free_electrons_eV": 2.46, "least_unscreened_plasma_energy_over_polarisations_eV": 1.32, "polarisation_of_plasmon_and_onset": "across c", "lowest_plasmon_eV": 6.85, "interband_onset_eV": null, "reflectance_percent": {"450 nm": 40, "550 nm": 40, "633 nm": 42, "650 nm": 42}, "permittivity_at_633_nm": {"ε1": 5.8, "ε2": 14}, "interband_ε2": {"0.5 eV": 20, "0.75 eV": 17, "1 eV": 15, "1.25 eV": 14, "1.5 eV": 13, "2 eV": 14, "3 eV": 11, "5 eV": 6.3}, "colour_CIELAB": {"L*": 70, "a*": 4, "b*": 1, "C*": 4}, "sunlight_absorbed_by_an_opaque_piece_percent": 57, "daylight_through_a_10_nm_film_percent": 36, "width_of_hyperbolic_range_eV": 0.0, "absorption_of_a_small_sphere_in_water_um2_per_um3": {"400 to 700 nm": 15, "700 to 1350 nm": 6.4}, "mean_interband_ε2_from_800_to_2500_nm": 15}, "structure": {"cell": {"a": 3.398, "c": 19.024}, "sites": [["Tl", "1a", 0, 0, 0], ["Mn", "1b", 0, 0, 0.5], ["Mn", "2c", 0, 0, 0.2115], ["S", "2d", "1/3", "2/3", 0.1405], ["S", "2d", "1/3", "2/3", 0.432], ["S", "2d", "1/3", "2/3", 0.7206]], "relaxed_in": "r²SCAN+rVV10", "starting_structure": "a calculated one, made by putting other elements into a structure from the Materials Project or the Crystallography Open Database and relaxing it with the learned potential PET-OMat"}, "ground_state": {"method": "r²SCAN+rVV10", "program": "dft", "energy_above_hull_meV_per_atom": 21, "magnetic_order": "ferromagnetic", "kind_of_order_is_decided_in_this_method": false}, "notes_on_the_results": {"notes": ["The free electrons' plasma energy is 2.46 eV (2.9 across c and 1.3 along c). The plasmon is given for light polarised across c, where the crystal conducts best. That polarisation's ε₁ first rises through zero at 0.78 eV, but with an ε₂ of 17 that is too damped to count as a plasmon. The lowest zero that is sharp, or has little loss, is the plasmon at 6.85 eV. By axis, the lowest plasmons are: 6.85 eV (a zero at 0.78 eV is too damped) across c and 7.56 eV (a zero at 0.38 eV is too damped) along c.", "For light polarised across c, the ε₂ of the transitions between bands is already over 1 at 0.3 eV, the lowest energy that is looked at, so no onset is given. A clear window, in which it stays under 1 just above the plasmon, is looked for only where the plasmon lies under 5 eV.", "At 633 nm, depending on the polarisation, it reflects 45% across c and 38% along c, a contrast of 7 points.", "The absorption of a small sphere of it in water has no strong, clear peak between 0.5 and 5 eV, but rises to 74 μm² per μm³ by 5 eV. The sphere's plasmon needs ε₁ near −3.5 and a small ε₂.", "From 3.21 eV to 5.38 eV, ε₁ is negative for one polarisation and positive for another, and that is the widest of several such stretches. But to count as hyperbolic it has to be larger in size than ε₂ in both, and no such range is 0.05 eV wide. Within that stretch it comes nearest at 4.88 eV, where ε is −1.4 + 5.8i across c and 2.1 + 8.7i along c.", "The remaining notes are on the crystal's structure and ground state.", "The crystal's relaxation moved far from the starting structure.", "The magnetic order is undecided, since the lowest states are too close to rank with confidence."]}, "run_times": {"this_property": ["r²SCAN+rVV10 single point with independent-particle optics (10 atoms, 1,024 k-points, 124 bands, k·p interpolation between the k-points, spin-polarised): 81 s on 16 vCPUs (Intel Xeon)."]}}